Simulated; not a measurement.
{"material": "GaN with Lu on 50% of the cation sites, stress-free", "wanted": "its permittivity, stiffness and piezoelectric constants", "series": ["GaN with 24 X on cation sites, in a cell of 48 formula units, stress-free: the element X changes", "GaN with n Lu on cation sites, in a cell of 48 formula units, stress-free: the number n changes"], "method": "Plane-wave PAW DFT in our DFT code, at 0 K, in a neutral periodic cell of 48 formula units, Ga24Lu24N48, with a smooth cutoff centred at 570 eV (510 in HSE06). Structures were searched with the learned potential PET-MAD, and relaxed on the forces of r²SCAN+rVV10. The cations are in one fixed quasi-random arrangement. The cell's a and c are relaxed, and it keeps its hexagonal shape. Values in r²SCAN, PBEsol, LDA and HSE06 are each relaxed again in that functional, on its own lattice. Gaps are between the last filled and the first empty level on four k-points that include Γ, after a search for lower electronic states. Optical permittivities and Born charges are by perturbation theory, on k-points that our DFT code refines. The ions' harmonic response, the stiffness and the Berry phases are by finite differences on a shifted 2×2×2 k-mesh, and in HSE06 on those four points.", "definitions": "Permittivities are relative and at fixed strain, stiffnesses are at fixed field, and piezoelectric constants are the proper ones. All are those of one domain, with no part from moving walls, hopping defects or a change of phase. Axis 3 is c, from a cation to the anion that it bonds along c, and the tensors are averaged about it. d33f = e33/C33 and e31f = e31 − e33·C13/C33 are a clamped film's, kt² = e33²/(e33² + ε₀·ε33·C33), and the sound speed is the longitudinal one at open circuit. The effective polar frequency is that at which one vibration with all the Born charges' strength would give the ions' part of the permittivity. The shifts are means along axis 3, for a field or a strain along it, and linearity is tested only there. Coordinations are Hoppe's effective ones.", "known_errors": ["Mean errors of r²SCAN+rVV10 against measurements at room temperature, with marks that were set beforehand: undoped wurtzites' stiffness, 5% on 15 values (mark 10%); undoped wurtzites' piezoelectric constants, 17% on 6 values (mark 20%); undoped wurtzites' static permittivity, 8% on 5 values (mark 15%); d33 in wurtzite alloys other than AlScN, 57% on 4 values (mark 30%), which misses; their gain in d33, 37% on 6 changes with doping (mark 50%); wurtzites' optical permittivity, 12% on 11 values (mark 10%) and 37% on 5 changes with doping (mark 50%), which misses.", "For GaN alone, the sizes were off by these amounts: static permittivity +0 to +1% (2 values); stiffness −2 to +5% (5 values); optical permittivity +1% (1 value).", "Most alloys' measured values are films' or resonators', and laboratories differ by up to about half, so that error may not all be the method's. Strained films, GaN's piezoelectric constants and hosts other than AlN, GaN and ZnO weren't checked against measurements.", "Against denser k-meshes, in three alloys, the semilocal permittivities, stiffnesses and e33 moved by 0.2% at most, and the shears' e by under 2%.", "In 8 polar cells VASP, along our DFT code's patterns of shifts, differed on average by 12.6% in the ions' part of ε33, 1.2% in e33 and 0.3% in C33.", "In 12 nitride alloys, the standard deviation between two or three quasi-random arrangements was 0 to 8% in e33, 1 to 12% in d33f and 0 to 5% in ε33."], "phases": {"wurtzite": {"static_permittivity_33": {"r²SCAN+rVV10": 14.44, "r²SCAN": 14.39, "PBEsol": 15.15, "LDA": 14.82, "HSE06": 14.17}, "static_permittivity_11": {"r²SCAN+rVV10": 10.83, "r²SCAN": 10.91, "PBEsol": 11.37, "LDA": 11.08, "HSE06": 10.73}, "optical_permittivity_33": {"r²SCAN+rVV10": 6.11, "r²SCAN": 6.07, "PBEsol": 6.72, "LDA": 6.65, "HSE06": 5.64}, "optical_permittivity_11": {"r²SCAN+rVV10": 5.89, "r²SCAN": 5.85, "PBEsol": 6.42, "LDA": 6.39, "HSE06": 5.45}, "e33_C_per_m2": {"r²SCAN+rVV10": 2.41, "r²SCAN": 2.29, "PBEsol": 2.39, "LDA": 2.49, "HSE06": 2.33}, "e31_C_per_m2": {"r²SCAN+rVV10": -0.62, "r²SCAN": -0.57, "PBEsol": -0.59, "LDA": -0.62, "HSE06": -0.58}, "e15_C_per_m2": {"r²SCAN+rVV10": -0.2, "r²SCAN": -0.18, "PBEsol": -0.2, "LDA": -0.22, "HSE06": -0.17}, "d33_pm_per_V": {"r²SCAN+rVV10": 34.2, "r²SCAN": 31.1, "PBEsol": 36.4, "LDA": 37.3, "HSE06": 32.1}, "d31_pm_per_V": {"r²SCAN+rVV10": -13.3, "r²SCAN": -12.0, "PBEsol": -13.9, "LDA": -14.3, "HSE06": -12.5}, "d15_pm_per_V": {"r²SCAN+rVV10": -2.8, "r²SCAN": -2.5, "PBEsol": -2.9, "LDA": -3.0, "HSE06": -2.3}, "d33f_pm_per_V": {"r²SCAN+rVV10": 14.47, "r²SCAN": 13.76, "PBEsol": 15.28, "LDA": 15.09, "HSE06": 14.11}, "e31f_C_per_m2": {"r²SCAN+rVV10": -2.41, "r²SCAN": -2.22, "PBEsol": -2.4, "LDA": -2.55, "HSE06": -2.26}, "thickness_coupling_kt2_percent": {"r²SCAN+rVV10": 21.4, "r²SCAN": 19.9, "PBEsol": 21.4, "LDA": 22.2, "HSE06": 20.8}, "C33_GPa": {"r²SCAN+rVV10": 167, "r²SCAN": 167, "PBEsol": 156, "LDA": 165, "HSE06": 165}, "C11_GPa": {"r²SCAN+rVV10": 230, "r²SCAN": 228, "PBEsol": 222, "LDA": 236, "HSE06": 225}, "C12_GPa": {"r²SCAN+rVV10": 135, "r²SCAN": 129, "PBEsol": 130, "LDA": 141, "HSE06": 127}, "C13_GPa": {"r²SCAN+rVV10": 124, "r²SCAN": 120, "PBEsol": 118, "LDA": 128, "HSE06": 119}, "C44_GPa": {"r²SCAN+rVV10": 73, "r²SCAN": 72, "PBEsol": 69, "LDA": 72, "HSE06": 74}, "sound_speed_along_c_km_per_s": {"r²SCAN+rVV10": 5.05, "r²SCAN": 5.02, "PBEsol": 4.88, "LDA": 4.97, "HSE06": 5.05}, "gap_eV": {"r²SCAN+rVV10": 2.4, "r²SCAN": 2.43, "PBEsol": 1.99, "LDA": 2.17, "HSE06": 3.11}, "lattice_constants_A": {"r²SCAN+rVV10": [3.471, 5.215], "r²SCAN": [3.476, 5.247], "PBEsol": [3.469, 5.219], "LDA": [3.438, 5.16], "HSE06": [3.488, 5.248]}, "what_explains_them_in_r²SCAN+rVV10": {"c_over_a": 1.502, "mean_u": 0.4002, "least_and_most_buckling_of_a_column_A": [0.36, 0.67], "volume_per_cation_site_A3": 27.21, "density_g_per_cm3": 8.32, "by_element": {"Ga": {"coordination": 3.9, "bond_A": 1.977, "bader_charge_e": 1.61, "born_charge_11_33_e": [2.77, 2.83], "shift_against_N_pm_per_MV_per_cm": 0.31, "shift_against_N_pm_per_percent_of_strain": 0.93}, "Lu": {"coordination": 4.0, "bond_A": 2.185, "bader_charge_e": 1.94, "born_charge_11_33_e": [2.84, 3.23], "shift_against_N_pm_per_MV_per_cm": 0.49, "shift_against_N_pm_per_percent_of_strain": 2.41}, "N": {"coordination": 3.7, "bond_A": 2.056, "bader_charge_e": -1.77, "born_charge_11_33_e": [-2.8, -3.03]}}, "largest_shear_stress_that_the_held_shape_leaves_GPa": 0.8, "effective_polar_frequency_11_33_per_cm": [484, 403], "ions'_part_of_the_permittivity_33": {"linear": 8.33, "between fields of ±1 MV/cm": 8.33}, "with_the_ions_clamped": {"e33_C_per_m2": -0.67, "C33_GPa": 318}, "ions'_part_of_e33_C_per_m2": {"linear": 3.07, "between strains of ±0.5%": 3.07}}}}, "changes": {"from": "GaN, stress-free", "the wurtzite phase's static permittivity along c": {"r²SCAN+rVV10": 3.9, "r²SCAN": 3.76, "PBEsol": 3.96, "LDA": 4.12, "HSE06": 3.89, "methods_agree_on_the_sign": "yes"}, "the wurtzite phase's e33, in C/m²": {"r²SCAN+rVV10": 1.62, "r²SCAN": 1.56, "PBEsol": 1.64, "LDA": 1.68, "HSE06": 1.56, "methods_agree_on_the_sign": "yes"}, "the wurtzite phase's d33 with its plane clamped, in pm/V": {"r²SCAN+rVV10": 12.51, "r²SCAN": 11.94, "PBEsol": 13.32, "LDA": 13.11, "HSE06": 12.19, "methods_agree_on_the_sign": "yes"}, "the wurtzite phase's thickness coupling kt², in %": {"r²SCAN+rVV10": 19.8, "r²SCAN": 18.5, "PBEsol": 19.9, "LDA": 20.5, "HSE06": 19.2, "methods_agree_on_the_sign": "yes"}, "the wurtzite phase's C33, in GPa": {"r²SCAN+rVV10": -237, "r²SCAN": -232, "PBEsol": -226, "LDA": -244, "HSE06": -236, "methods_agree_on_the_sign": "yes"}}, "r²SCAN+rVV10_structure_of_the_wurtzite_phase": {"cell_A": [[10.414, 0.0, 0.0], [0.0, 12.026, 0.0], [0.0, 0.0, 10.43]], "fractional_positions": {"Ga": "0.9931 0.0061 0.0011; 0.1662 0.2406 0.9982; 0.9982 0.0142 0.5049; 0.1453 0.2569 0.5087; 0.9931 0.1759 0.7567; 0.1563 0.4091 0.7563; 0.9901 0.6617 0.2605; 0.9879 0.4898 0.5145; 0.9935 0.6580 0.7464; 0.3382 0.1802 0.2652; 0.5041 0.4111 0.2630; 0.5164 0.2520 0.5096; 0.5165 0.9211 0.2586; 0.5061 0.9263 0.7509; 0.8336 0.2506 0.9963; 0.6728 0.0070 0.5080; 0.8335 0.2504 0.5145; 0.6751 0.1684 0.7527; 0.8292 0.4123 0.7530; 0.6649 0.4914 0.0008; 0.8327 0.9110 0.2665; 0.6815 0.4967 0.5079; 0.8314 0.7310 0.5073; 0.6809 0.6578 0.7599", "Lu": "0.9952 0.1649 0.2440; 0.1559 0.4097 0.2411; 0.9908 0.4933 0.9803; 0.1579 0.7495 0.0073; 0.1567 0.9246 0.2422; 0.1466 0.7520 0.4903; 0.1635 0.9246 0.7535; 0.3404 0.0119 0.0130; 0.5028 0.2539 0.9931; 0.3410 0.0085 0.4770; 0.3297 0.1715 0.7274; 0.5091 0.4205 0.7340; 0.3353 0.4921 0.0035; 0.5044 0.7518 0.9783; 0.3383 0.6697 0.2588; 0.3262 0.4847 0.4891; 0.5179 0.7543 0.5137; 0.3234 0.6635 0.7379; 0.6838 0.0000 0.9919; 0.6651 0.1628 0.2534; 0.8257 0.4194 0.2525; 0.8419 0.7535 0.9952; 0.6684 0.6670 0.2416; 0.8392 0.9167 0.7193", "N": "0.9738 0.9949 0.1896; 0.1796 0.2335 0.1877; 0.9908 0.1719 0.4523; 0.1366 0.4094 0.4472; 0.0041 0.0258 0.6900; 0.1422 0.2583 0.6941; 0.9979 0.1688 0.9494; 0.1642 0.3970 0.9494; 0.9912 0.5132 0.1866; 0.1519 0.7436 0.2244; 0.9793 0.6460 0.4492; 0.1494 0.9318 0.4500; 0.9953 0.4932 0.7080; 0.1426 0.7495 0.7003; 0.0007 0.6635 0.9299; 0.1597 0.9298 0.9717; 0.3530 0.0135 0.2306; 0.4910 0.2566 0.2051; 0.3324 0.1952 0.4617; 0.5237 0.4107 0.4584; 0.3464 0.9919 0.6904; 0.5199 0.2447 0.6982; 0.3237 0.1755 0.9342; 0.5107 0.4236 0.9377; 0.3421 0.4905 0.2247; 0.5003 0.7683 0.1959; 0.3360 0.6687 0.4724; 0.5269 0.9252 0.4458; 0.3133 0.4852 0.6998; 0.5190 0.7515 0.7246; 0.3269 0.6638 0.9506; 0.5047 0.9274 0.9357; 0.6772 0.9862 0.2019; 0.8289 0.2533 0.1826; 0.6749 0.1677 0.4605; 0.8328 0.4083 0.4621; 0.6608 0.0102 0.6978; 0.8322 0.2520 0.7018; 0.6815 0.1722 0.9419; 0.8141 0.4048 0.9408; 0.6471 0.4922 0.1884; 0.8471 0.7562 0.2056; 0.6784 0.6529 0.4488; 0.8370 0.9164 0.4638; 0.6880 0.5063 0.6932; 0.8343 0.7321 0.6950; 0.6777 0.6485 0.9507; 0.8561 0.9217 0.9250"}}, "run_times": ["one phase's search with PET-MAD, and its r²SCAN+rVV10 relaxations in our DFT code, 2 runs (96 atoms): 218 to 360 s each on 4 vCPUs (AMD EPYC).", "r²SCAN+rVV10 relaxations and responses to fields and strains, for 1 phase, in our DFT code (96 atoms): 171 s on one H200.", "the phases relaxed again in r²SCAN, in our DFT code, with steps from PET-MAD (96 atoms): 114 s on 4 vCPUs (AMD EPYC).", "r²SCAN relaxations and responses to fields and strains, for 1 phase, in our DFT code (96 atoms): 117 s on one H200.", "the phases relaxed again in PBEsol, in our DFT code, with steps from PET-MAD (96 atoms): 63 s on 4 vCPUs (AMD EPYC).", "PBEsol relaxations and responses to fields and strains, for 1 phase, in our DFT code (96 atoms): 92 s on one H200.", "the phases relaxed again in LDA, in our DFT code, with steps from PET-MAD (96 atoms): 84 s on 4 vCPUs (AMD EPYC).", "LDA relaxations and responses to fields and strains, for 1 phase, in our DFT code (96 atoms): 82 s on one H200.", "HSE06 relaxations and responses to fields and strains, for 1 phase, in our DFT code (96 atoms): 334 s on one H200."]}